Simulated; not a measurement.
{"material": "amorphous Zr₃₉Hf₃₅Al₂₆ oxide", "family": "amorphous high-κ oxides", "design": {"base": "Hf", "second": "Al", "second_percent": 26, "third": "Zr", "third_percent": 39, "fourth": null, "fourth_percent": 0, "nitrogen": 0}, "nominal_atomic_percent": {"Al": 9.06, "Hf": 12.2, "O": 65.16, "Zr": 13.59}, "method": "One cell of this glass, which learned potentials quenched from the melt and DFT then relaxed. One cell's values scatter about the glass's. Springs kept the hot anions from pairing. So fast a quench leaves more disorder than a real glass has, and the composition may really crystallise or unmix. VASP then calculated the cells in r²SCAN+rVV10 at one k-point, without spin. A cell counts as relaxed if no force is over 0.15 eV/Å. A learned potential proposes how the ions follow a strain or a field, and directions in which it slides are pinned. That can leave one cell's modulus a fifth too high. The moduli are Voigt's averages, an upper bound. Neighbours are counted within 1.32 times the cation's usual distance to its three nearest anions, and their means are over the cations. The mean bond length averages each kind of bond's median. The formation energy is from the elements' crystals and molecules, whose runs had their own cutoff and k-meshes, with no correction. The electrons' responses are plain r²SCAN's. The spectrum is of independent electrons on a finer mesh, with the empty bands raised by HSE06's shift. Tauc's line is fitted where α is 30,000 to 200,000 per cm, and no gap is given where it ends well below the cells' lowest transitions. The index is at 633 nm, from ε∞ in a finite field, with that spectrum's dispersion.", "check_against_measurements": {"summary": "Against measurements on dense films and bulk glasses of oxides and oxynitrides, this method's mean error, and its root-mean-square error in a change, were: density 1% low and 5% (45 cases); Young's modulus 18% low and 21% (29 cases); index 1% high and 3% (34 cases); dielectric constant κ 3% low and 37% (76 cases); Tauc gap 13% low and 23% (31 cases, and 1 with no value). Over amorphous materials of all sorts, they were 1% high and 2% for 50 bond lengths, and 1% high and 13% for 53 coordination numbers. No formation energy or thermal conductivity was compared.", "properties": {"density": {"bar": "met", "least_change_taken_as_resolved": "12%"}, "Young's modulus": {"bar": "missed, with an error in a change of 21% (23% among films), against a bar of 11% and 64% for predicting no change", "least_change_taken_as_resolved": "26%"}, "refractive index": {"bar": "missed, with an error in a change of 4.1% among films, against a bar of 3.5% and 19% for predicting no change", "least_change_taken_as_resolved": "7%"}, "dielectric constant κ": {"bar": "missed, with an error in a change of 37% (45% among films), against a bar of 15% and 90% for predicting no change", "least_change_taken_as_resolved": "57%"}, "Tauc gap": {"bar": "missed, with an error in a change of 23%, against a bar of 9% and 39% for predicting no change", "least_change_taken_as_resolved": "26%"}, "mean bond length": {"bar": "missed, with an error in a change of 2.7% among films, against a bar of 2% and 22% for predicting no change", "least_change_taken_as_resolved": "4%"}, "mean coordination number": {"bar": "missed, with an error in a change of 13% (15% among films), against a bar of 10% and 69% for predicting no change", "least_change_taken_as_resolved": "17%"}}}, "known_limit": "In the comparison with measurements, five of nine films with much La or Zr had a calculated κ of 1.6 to 1.8 times the measured one, though two of LaLuO₃ had a third too little. So a rise in κ that comes from adding either may not be real.", "atoms_in_the_cell": {"Al": 10, "Hf": 12, "O": 65, "Zr": 13}, "density_g_per_cm3": 6.462, "youngs_modulus_gpa": 140.945, "mean_coordination": 5.943, "mean_bond_length_angstrom": 2.053, "formation_energy_ev_per_atom": -3.545, "static_dielectric_constant": 17.589, "refractive_index": 2.038, "tauc_gap_ev": 5.177, "bulk_modulus_gpa": 115.02, "shear_modulus_gpa": 54.387, "electronic_dielectric_constant": 4.034, "hse06_gap_between_levels_at_gamma_ev": 4.951, "failures": [], "structure_from_the_learned_potential": {"cubic_cell_side_angstrom": 10.609, "positions_angstrom": {"Al": [[8.42, 7.284, 10.326], [9.708, 9.539, 6.987], [1.988, 0.139, 0.503], [4.296, 4.685, 0.242], [8.739, 1.3, 2.806], [6.201, 2.395, 4.087], [8.184, 1.465, 5.891], [6.174, 9.953, 10.241], [1.631, 5.465, 5.4], [9.958, 9.226, 1.843]], "Hf": [[7.372, 9.529, 4.098], [1.095, 3.001, 3.576], [4.12, 0.457, 3.189], [0.496, 3.061, 6.973], [0.787, 3.589, 10.237], [6.772, 4.853, 5.694], [0.686, 7.934, 10.001], [3.88, 8.698, 8.867], [5.017, 5.567, 3.122], [8.527, 1.434, 8.999], [9.324, 5.933, 7.43], [9.781, 6.793, 4.34]], "O": [[7.821, 5.657, 0.004], [0.485, 9.408, 8.395], [7.256, 8.504, 9.907], [3.651, 7.133, 3.542], [2.349, 1.445, 3.353], [3.456, 9.679, 7.044], [0.526, 9.822, 0.613], [7.306, 6.527, 8.106], [7.502, 3.011, 5.192], [7.406, 1.034, 3.999], [9.689, 7.144, 9.058], [4.865, 1.4, 5.026], [10.333, 1.441, 3.555], [4.848, 5.824, 9.601], [5.172, 3.832, 4.541], [8.521, 10.086, 8.221], [1.117, 6.238, 3.839], [5.801, 4.305, 1.342], [2.408, 7.309, 8.923], [2.792, 4.142, 9.711], [5.061, 3.293, 9.884], [0.599, 9.935, 6.041], [6.075, 9.255, 5.839], [7.01, 5.067, 3.514], [4.941, 0.873, 10.556], [8.671, 10.341, 5.573], [5.033, 4.467, 7.125], [3.134, 10.158, 1.7], [3.396, 5.146, 1.701], [5.587, 6.49, 5.03], [9.649, 7.837, 0.849], [8.314, 7.94, 3.67], [0.223, 3.918, 5.171], [8.879, 8.003, 6.676], [8.099, 2.704, 1.947], [5.617, 6.945, 1.864], [5.409, 1.894, 2.539], [7.513, 3.057, 9.774], [9.526, 1.813, 7.073], [5.678, 9.89, 8.495], [1.514, 2.044, 8.489], [9.997, 2.155, 10.068], [2.637, 4.145, 4.397], [2.716, 10.409, 9.468], [7.42, 0.587, 10.535], [2.185, 7.647, 1.024], [10.52, 4.398, 8.369], [3.102, 9.692, 4.442], [2.302, 4.303, 6.918], [0.259, 8.928, 3.343], [0.265, 6.359, 6.201], [9.579, 5.637, 2.672], [8.608, 10.235, 2.321], [1.796, 1.699, 5.887], [4.806, 8.823, 0.018], [7.84, 4.317, 7.464], [6.937, 1.364, 7.208], [0.659, 5.689, 0.052], [0.864, 3.806, 1.785], [2.916, 6.563, 6.114], [8.522, 5.76, 5.496], [3.945, 1.733, 7.535], [2.1, 1.895, 0.405], [5.482, 9.515, 3.072], [4.808, 7.476, 7.543]], "Zr": [[1.783, 0.174, 7.542], [1.495, 5.901, 1.874], [4.193, 7.923, 5.422], [3.494, 2.035, 9.531], [6.637, 4.738, 9.028], [5.291, 0.384, 6.805], [4.095, 8.219, 1.854], [3.71, 3.157, 5.863], [1.192, 10.431, 4.24], [7.158, 8.465, 7.763], [7.991, 4.773, 1.879], [6.284, 2.244, 0.65], [3.492, 5.712, 7.997]]}}, "structure_relaxed_by_dft": {"cubic_cell_side_angstrom": 10.602, "positions_angstrom": {"Al": [[8.415, 7.275, 10.334], [9.718, 9.539, 6.969], [1.983, 0.127, 0.507], [4.279, 4.696, 0.257], [8.745, 1.31, 2.805], [6.202, 2.397, 4.087], [8.178, 1.462, 5.888], [6.175, 9.941, 10.241], [1.633, 5.451, 5.398], [9.953, 9.21, 1.848]], "Hf": [[7.376, 9.525, 4.084], [1.115, 3.018, 3.553], [4.133, 0.462, 3.182], [0.502, 3.046, 6.96], [0.781, 3.59, 10.209], [6.766, 4.856, 5.7], [0.682, 7.936, 9.97], [3.889, 8.682, 8.867], [4.984, 5.55, 3.139], [8.517, 1.428, 8.991], [9.321, 5.922, 7.425], [9.782, 6.789, 4.356]], "O": [[7.801, 5.652, 0.001], [0.5, 9.393, 8.373], [7.259, 8.496, 9.898], [3.637, 7.143, 3.551], [2.367, 1.467, 3.353], [3.469, 9.653, 7.038], [0.515, 9.808, 0.602], [7.295, 6.518, 8.079], [7.498, 3.007, 5.198], [7.404, 1.036, 3.991], [9.659, 7.15, 9.047], [4.876, 1.397, 5.021], [10.346, 1.455, 3.548], [4.831, 5.829, 9.604], [5.168, 3.821, 4.542], [8.531, 10.078, 8.21], [1.115, 6.212, 3.834], [5.772, 4.31, 1.359], [2.4, 7.305, 8.911], [2.789, 4.142, 9.693], [5.049, 3.298, 9.901], [0.601, 9.98, 6.041], [6.081, 9.237, 5.832], [6.991, 5.058, 3.529], [4.938, 0.864, 10.562], [8.665, 10.337, 5.566], [5.015, 4.45, 7.126], [3.113, 10.143, 1.721], [3.363, 5.169, 1.699], [5.565, 6.469, 5.038], [9.651, 7.811, 0.861], [8.336, 7.945, 3.647], [0.24, 3.92, 5.161], [8.894, 7.998, 6.653], [8.095, 2.713, 1.952], [5.616, 6.928, 1.88], [5.419, 1.898, 2.541], [7.494, 3.048, 9.748], [9.519, 1.81, 7.07], [5.673, 9.878, 8.497], [1.511, 2.052, 8.489], [9.99, 2.154, 10.057], [2.658, 4.149, 4.395], [2.717, 10.385, 9.469], [7.416, 0.587, 10.528], [2.174, 7.645, 1.002], [10.512, 4.396, 8.341], [3.116, 9.714, 4.46], [2.288, 4.293, 6.908], [0.278, 8.936, 3.34], [0.274, 6.356, 6.201], [9.572, 5.636, 2.671], [8.615, 10.237, 2.324], [1.812, 1.705, 5.88], [4.808, 8.814, 0.028], [7.832, 4.313, 7.461], [6.928, 1.348, 7.208], [0.633, 5.686, 0.016], [0.875, 3.813, 1.759], [2.907, 6.552, 6.118], [8.515, 5.756, 5.495], [3.932, 1.704, 7.538], [2.101, 1.883, 0.406], [5.485, 9.512, 3.071], [4.804, 7.461, 7.542]], "Zr": [[1.808, 0.179, 7.535], [1.438, 5.915, 1.848], [4.185, 7.921, 5.426], [3.493, 2.038, 9.534], [6.622, 4.744, 9.031], [5.287, 0.36, 6.788], [4.085, 8.201, 1.853], [3.715, 3.149, 5.87], [1.204, 10.448, 4.23], [7.172, 8.46, 7.753], [7.971, 4.785, 1.894], [6.276, 2.244, 0.652], [3.473, 5.704, 7.997]]}}, "run_times": ["melt and quench on the learned potential PET-MAD-S 1.6 (with VASP's single points, to correct its pressure), 6 runs (98 to 103 atoms): 6,511 to 8,681 s each on 4 vCPUs (AMD EPYC).", "r²SCAN+rVV10 relaxation in VASP, 6 runs (98 to 103 atoms): 262 to 781 s each on 16 vCPUs (AMD EPYC, Intel Xeon).", "r²SCAN response to a field in VASP, 4 runs (98 to 103 atoms): 1,046 to 3,095 s each on 16 vCPUs (AMD EPYC, Intel Xeon).", "r²SCAN+rVV10 force constants in VASP, 4 runs (98 to 103 atoms): 415 to 640 s each on 16 vCPUs (AMD EPYC, Intel Xeon).", "r²SCAN+rVV10 elastic constants in VASP, 6 runs (98 to 103 atoms): 731 to 1,365 s each on 16 vCPUs (AMD EPYC).", "HSE06 levels in VASP, 4 runs (98 to 103 atoms): 178 to 349 s each on 16 vCPUs (AMD EPYC, Intel Xeon).", "r²SCAN optical spectrum in VASP, 4 runs (98 to 103 atoms): 566 to 1,332 s each on 16 vCPUs (AMD EPYC, Intel Xeon)."]}